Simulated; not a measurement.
{"formula": "La3Ga3Si", "space_group": "Imm2", "property": "magnetic moments under pressure", "method": {"name": "r²SCAN, from cells of slightly less and more volume with the shape and atoms relaxed, at 0 K", "program": "dft", "known_error": "In our tests of r²SCAN on three strongly magnetic metals, the net moment's fall with pressure was within 12% of the measured one in two of them, but three times too small in YFe₂, and in 29 crystals whose d ln m/d ln V was 1 or more, another meta-GGA found no magnetic order in half, and typically differed by a factor of two in the rest."}, "caution": "The crystal's structure or ground state is in some doubt; see the notes after the results.", "structure": {"cell": {"a": 4.197, "b": 4.519, "c": 19.041}, "sites": [["La", "2a", 0, 0, 0], ["La", "2a", 0, 0, 0.3694], ["La", "2b", 0, 0.5, 0.6813], ["Ga", "2a", 0, 0, 0.5462], ["Ga", "2a", 0, 0, 0.8207], ["Ga", "2b", 0, 0.5, 0.248], ["Si", "2b", 0, 0.5, 0.1199]], "relaxed_in": "r²SCAN", "starting_structure": "a calculated one from the Alexandria database"}, "values": {"log_moment_slope_with_log_volume": 1.64, "hydrostatic_bulk_modulus_GPa": 60.2}, "ground_state": {"method": "r²SCAN", "program": "dft", "energy_above_hull_meV_per_atom": 25, "magnetic_order": "ferromagnetic", "kind_of_order_is_decided_in_this_method": false}, "notes_on_the_results": {"notes": ["With 2% less and more volume (steps of 0.02 in ln V), and the shape and atoms relaxed, in the same magnetic order, the pressure changes by +1.24 and −1.16 GPa, which is a bulk modulus of 60.2 GPa. Each 1% of volume changes a by 0.32%, b by 0.39% and c by 0.30%.", "The integral of the spin density's size, which is 0.18 μB per atom, changes by −3.66% when squeezed and by +2.89% when stretched, so d ln m/d ln V is 1.64. The net moment changes by −0.047 and +0.040 μB per formula unit.", "The remaining notes are on the crystal's structure and ground state.", "The magnetic order is undecided, since a rougher run with opposed spins, which are slight within the atomic spheres, ended near or below parallel spins and wasn't followed up. DFT often gives a metal weak moments that the real one lacks, so this one's may not be real."]}, "run_times": {"this_property": ["r²SCAN relaxation in a fixed cell, 6 runs (7 atoms, 512 k-points, spin-polarised): from 53 s (2 steps) to 79 s (3 steps) on 16 vCPUs (AMD EPYC), summing to 6.4 min."]}}